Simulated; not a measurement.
{"material": "amorphous Al₂Ti₂O₇ on SiGe₃", "family": "amorphous insulators on silicon, germanium and other cubic channels", "design": {"channel": "SiGe3", "host": "Al", "guest": "Ti", "share": 0.5, "nitrogen": 0}, "what": "one periodic stack of amorphous Al₂Ti₂O₇ and SiGe₃(001), with two interfaces", "formula": "Al24Ti24Ge64O100Si24", "method": "A stack is periodic, with two abrupt interfaces on SiGe₃(001), and has no native oxide, interlayer, hydrogen or fixed charge. The insulator has just enough extra anions to take the electrons of the faces' cut bonds. The channel is an unstrained, ordered cell of eight atoms, and not a random alloy. The insulator was melted and quenched between the faces by the learned potential PET-MAD, with every mass set to 25 u, under restraints that keep the channel whole, its back bonds free of anions, the anions apart and the film unpolarised. Then r²SCAN relaxed it for up to about eight steps at one k-point, with the channel's inner planes held, and lined up the two sides by the potentials at their atoms. The insulator's edges are medians over 6 cells of the glass alone, which PET-MAD quenched and r²SCAN relaxed. They are from PBE0 with 1/ε∞ of exact exchange, in one snapshot of PET-MAD's zero-point and 300 K vibrations. The channel's edges are HSE06's at r²SCAN's lattice, with the valence edge raised as spin–orbit coupling raises r²SCAN's. The code is our DFT code, but for the channel's lattice and spin–orbit shift and the glass's ε∞, which are VASP's.", "check_against_measurements": {"summary": "This method failed its check, against internal photoemission from one group on 12 channels and photoemission from seven groups on silicon. Between channels, a change in the insulator's conduction edge over the channel's valence edge was 0.68 eV off (root mean square), where 0.5 was allowed and predicting no change gives 0.70. A change of insulator was 0.69 eV off for electrons, against 0.64, and 0.87 for holes, against 0.92. Without silica, both were about twice as far off as predicting no change. Against internal photoemission, the conduction edges of insulators other than silica lay 0.5 eV too low on silicon, on average, and 0.5 eV too high on germanium. Barriers for holes were 0.7 eV too high on average, and Al₂O₃'s and HfO₂'s on silicon 0.9 to 2.3 eV too high. Nine of the alloy channels weren't compared, SiGe among them. The channel's gap, which the barrier for electrons subtracts, is unchecked, as are the density, the permittivity and the bonds.", "properties": {}}, "caveats": ["The potential feels no long-range field, and it sets where the ions near the interface end up, and so the interface's dipole. Melting eight pairs again in r²SCAN moved their mean barriers by up to 0.7 eV, and the standard errors leave that out.", "A stack has a gap if r²SCAN gives it over 0.3 eV at its one k-point. The others are averaged in, and the mean is unsound if they are the majority.", "By our own rule, a cell is partly crystallised if its cations' strongest Bragg peak is over half a perfect crystal's. Glassy ones have 0.15 to 0.4 of it, and some lie between.", "The hybrid's gaps of these glasses can miss those of real films by about 2 eV either way. Silica's is 9.9 eV against a measured 8.9 (Afanas'ev and Stesmans, 2000)."], "this_stack": {"electron_barrier_ev": 1.168, "hole_barrier_ev": 3.581, "r2scan_gap_at_one_k_point_ev": 0.829}, "mean_of_all_stacks": {"electron_barrier_ev": 1.042, "hole_barrier_ev": 3.712, "percent_with_a_gap": 100.0}, "partly_crystallised": false, "strongest_bragg_peak_of_the_cations": 0.238, "mean_atom_of_the_channel_faces": {"bonds_to_insulator_anions": 2.062, "bonds_to_insulator_cations": 0.125, "bonds_along_the_face": 0.0, "share_with_under_four_bonds": 0.0}, "largest_force_left_ev_angstrom": 0.482, "quench_ps": 13.8, "structure_from_learned_potential": {"lattice_angstrom": [[11.229, 0.0, 0.0], [0.0, 11.229, 0.0], [0.0, 0.0, 31.895]], "sites_fractional": [["Ge", 0.0195, 0.0124, 0.4335], ["Ge", 0.226, 0.2348, 0.4398], ["Ge", 0.0192, 0.5125, 0.4437], ["Ge", 0.2353, 0.7343, 0.4472], ["Ge", 0.5189, 0.0067, 0.4331], ["Ge", 0.768, 0.2586, 0.4416], ["Ge", 0.5233, 0.522, 0.4413], ["Ge", 0.7304, 0.7368, 0.4385], ["Ge", 0.3739, 0.1288, 0.3958], ["Ge", 0.3738, 0.6241, 0.3989], ["Ge", 0.8681, 0.1195, 0.3943], ["Ge", 0.8766, 0.6201, 0.3987], ["Si", 0.124, 0.379, 0.3962], ["Si", 0.1394, 0.8729, 0.3961], ["Si", 0.6315, 0.3787, 0.3982], ["Si", 0.629, 0.8715, 0.3911], ["Si", 0.2534, 0.0001, 0.3525], ["Si", 0.2505, 0.4992, 0.3539], ["Si", 0.7491, 0.9965, 0.3508], ["Si", 0.7517, 0.4991, 0.3536], ["Ge", 0.9988, 0.2522, 0.3532], ["Ge", 0.0025, 0.7512, 0.3547], ["Ge", 0.5034, 0.2562, 0.3541], ["Ge", 0.4959, 0.7485, 0.3523], ["Ge", 0.1264, 0.1236, 0.3081], ["Ge", 0.3736, 0.3764, 0.3081], ["Ge", 0.1264, 0.6236, 0.3081], ["Ge", 0.3736, 0.8764, 0.3081], ["Ge", 0.6264, 0.1236, 0.3081], ["Ge", 0.8736, 0.3764, 0.3081], ["Ge", 0.6264, 0.6236, 0.3081], ["Ge", 0.8736, 0.8764, 0.3081], ["Ge", 0.0014, 0.9986, 0.2631], ["Ge", 0.2486, 0.2514, 0.2631], ["Ge", 0.0014, 0.4986, 0.2631], ["Ge", 0.2486, 0.7514, 0.2631], ["Ge", 0.5014, 0.9986, 0.2631], ["Ge", 0.7486, 0.2514, 0.2631], ["Ge", 0.5014, 0.4986, 0.2631], ["Ge", 0.7486, 0.7514, 0.2631], ["Ge", 0.3736, 0.1236, 0.2191], ["Ge", 0.3736, 0.6236, 0.2191], ["Ge", 0.8736, 0.1236, 0.2191], ["Ge", 0.8736, 0.6236, 0.2191], ["Si", 0.1264, 0.3764, 0.2191], ["Si", 0.1264, 0.8764, 0.2191], ["Si", 0.6264, 0.3764, 0.2191], ["Si", 0.6264, 0.8764, 0.2191], ["Si", 0.2486, 0.9986, 0.176], ["Si", 0.2486, 0.4986, 0.176], ["Si", 0.7486, 0.9986, 0.176], ["Si", 0.7486, 0.4986, 0.176], ["Ge", 0.0014, 0.2514, 0.176], ["Ge", 0.0014, 0.7514, 0.176], ["Ge", 0.5014, 0.2514, 0.176], ["Ge", 0.5014, 0.7514, 0.176], ["Ge", 0.1264, 0.1236, 0.132], ["Ge", 0.3736, 0.3764, 0.132], ["Ge", 0.1264, 0.6236, 0.132], ["Ge", 0.3736, 0.8764, 0.132], ["Ge", 0.6264, 0.1236, 0.132], ["Ge", 0.8736, 0.3764, 0.132], ["Ge", 0.6264, 0.6236, 0.132], ["Ge", 0.8736, 0.8764, 0.132], ["Ge", 0.9987, 0.0005, 0.0846], ["Ge", 0.2468, 0.255, 0.0863], ["Ge", 0.9962, 0.5005, 0.0869], ["Ge", 0.2487, 0.757, 0.087], ["Ge", 0.4965, 0.0024, 0.0848], ["Ge", 0.7445, 0.2579, 0.0848], ["Ge", 0.5022, 0.4941, 0.0866], ["Ge", 0.7485, 0.7577, 0.0867], ["Ge", 0.363, 0.127, 0.0402], ["Ge", 0.369, 0.6188, 0.0473], ["Ge", 0.8632, 0.1258, 0.0415], ["Ge", 0.8689, 0.6268, 0.0434], ["Si", 0.1249, 0.3835, 0.0435], ["Si", 0.1356, 0.8853, 0.0405], ["Si", 0.6245, 0.3837, 0.0371], ["Si", 0.6311, 0.885, 0.0417], ["Si", 0.2223, 0.0336, 0.9927], ["Si", 0.2301, 0.5235, 0.0016], ["Si", 0.7186, 0.0331, 0.9956], ["Si", 0.7267, 0.537, 0.9967], ["Ge", 0.0105, 0.242, 0.0016], ["Ge", 0.0263, 0.7316, 0.0045], ["Ge", 0.5005, 0.2396, 0.9949], ["Ge", 0.5158, 0.7309, 0.0085], ["O", 0.9798, 0.9617, 0.4841], ["Ti", 0.8967, 0.3994, 0.8243], ["O", 0.0675, 0.4205, 0.6923], ["Ti", 0.4353, 0.9495, 0.835], ["O", 0.6631, 0.2106, 0.745], ["O", 0.9104, 0.2177, 0.6212], ["O", 0.0732, 0.2444, 0.7569], ["O", 0.4472, 0.5312, 0.8024], ["O", 0.2892, 0.9379, 0.8157], ["O", 0.5211, 0.9919, 0.54], ["O", 0.424, 0.7908, 0.969], ["Al", 0.7663, 0.1263, 0.9116], ["Ti", 0.9296, 0.8345, 0.8065], ["O", 0.0214, 0.7119, 0.6913], ["O", 0.4267, 0.7516, 0.6665], ["O", 0.1218, 0.0972, 0.8775], ["O", 0.656, 0.457, 0.7344], ["O", 0.4679, 0.4166, 0.6827], ["O", 0.8638, 0.4741, 0.7698], ["O", 0.6237, 0.0822, 0.4648], ["Al", 0.0316, 0.6967, 0.7524], ["Ti", 0.0845, 0.9404, 0.6082], ["Ti", 0.077, 0.057, 0.524], ["Ti", 0.9807, 0.5616, 0.6704], ["O", 0.6625, 0.6618, 0.7689], ["O", 0.3703, 0.991, 0.7037], ["O", 0.565, 0.8338, 0.7228], ["O", 0.934, 0.3912, 0.5612], ["Ti", 0.2971, 0.606, 0.766], ["Al", 0.263, 0.1085, 0.9022], ["O", 0.2761, 0.012, 0.9461], ["O", 0.9016, 0.344, 0.4498], ["Al", 0.2556, 0.7237, 0.5565], ["O", 0.1329, 0.3441, 0.6098], ["O", 0.2397, 0.0103, 0.5213], ["O", 0.5935, 0.6032, 0.6615], ["Ti", 0.5147, 0.2215, 0.8793], ["Ti", 0.7872, 0.3115, 0.7471], ["Ti", 0.0017, 0.5515, 0.5571], ["Ti", 0.5424, 0.1725, 0.7784], ["O", 0.9251, 0.6883, 0.542], ["O", 0.7657, 0.8079, 0.6716], ["O", 0.9902, 0.3578, 0.8752], ["O", 0.2488, 0.6206, 0.8224], ["O", 0.7938, 0.4529, 0.863], ["O", 0.2971, 0.5397, 0.6373], ["O", 0.9767, 0.7925, 0.956], ["Ti", 0.1178, 0.5462, 0.8503], ["Ti", 0.8669, 0.8375, 0.5312], ["Al", 0.5605, 0.8741, 0.5748], ["Ti", 0.6143, 0.147, 0.5204], ["O", 0.5459, 0.0087, 0.793], ["Ti", 0.3634, 0.7887, 0.9172], ["O", 0.3042, 0.4601, 0.9654], ["O", 0.623, 0.6318, 0.984], ["O", 0.4186, 0.6522, 0.8915], ["O", 0.9064, 0.1305, 0.8869], ["Al", 0.7668, 0.9126, 0.6278], ["O", 0.4211, 0.2194, 0.7474], ["O", 0.1999, 0.7922, 0.9078], ["Al", 0.6256, 0.4517, 0.6787], ["Ti", 0.4202, 0.5861, 0.6685], ["O", 0.9858, 0.6795, 0.81], ["O", 0.8418, 0.2672, 0.8], ["O", 0.759, 0.2497, 0.4984], ["O", 0.9802, 0.294, 0.9494], ["O", 0.5986, 0.874, 0.6276], ["O", 0.3509, 0.3975, 0.5637], ["O", 0.2687, 0.2989, 0.4862], ["O", 0.3882, 0.1174, 0.8677], ["O", 0.1898, 0.9678, 0.6514], ["O", 0.7664, 0.0644, 0.6498], ["Al", 0.0528, 0.2329, 0.903], ["O", 0.0683, 0.4427, 0.8078], ["Al", 0.9146, 0.1119, 0.6741], ["O", 0.9959, 0.4796, 0.498], ["O", 0.1095, 0.1229, 0.9862], ["O", 0.7472, 0.28, 0.9245], ["O", 0.2773, 0.4175, 0.7473], ["O", 0.1439, 0.5888, 0.7475], ["Al", 0.4089, 0.8437, 0.711], ["O", 0.115, 0.638, 0.4553], ["O", 0.1754, 0.5793, 0.562], ["O", 0.6879, 0.3414, 0.6485], ["Al", 0.0196, 0.253, 0.582], ["O", 0.4306, 0.598, 0.729], ["O", 0.7811, 0.8138, 0.4833], ["O", 0.628, 0.1149, 0.8861], ["O", 0.4229, 0.9153, 0.4644], ["O", 0.6077, 0.123, 0.9884], ["O", 0.8332, 0.5515, 0.6913], ["O", 0.4553, 0.4736, 0.4862], ["O", 0.8065, 0.5004, 0.9566], ["Al", 0.3707, 0.3264, 0.7132], ["O", 0.7682, 0.8623, 0.8058], ["O", 0.4419, 0.8987, 0.8887], ["Ti", 0.7459, 0.2123, 0.622], ["Al", 0.3238, 0.3674, 0.9226], ["Ti", 0.623, 0.8361, 0.781], ["Al", 0.2439, 0.4571, 0.5935], ["Ti", 0.3831, 0.5334, 0.8574], ["O", 0.2142, 0.2559, 0.9163], ["O", 0.7413, 0.8723, 0.5701], ["O", 0.8761, 0.7424, 0.745], ["O", 0.4976, 0.2416, 0.5154], ["O", 0.9386, 0.9111, 0.6387], ["O", 0.9794, 0.5666, 0.6151], ["O", 0.2333, 0.4755, 0.8815], ["O", 0.1197, 0.1214, 0.4573], ["Ti", 0.0431, 0.7715, 0.9055], ["Al", 0.1268, 0.2953, 0.6632], ["O", 0.4375, 0.3957, 0.8821], ["O", 0.5056, 0.802, 0.815], ["O", 0.0986, 0.0993, 0.5833], ["O", 0.5493, 0.263, 0.8252], ["O", 0.0732, 0.8395, 0.7683], ["Ti", 0.371, 0.9203, 0.5178], ["Al", 0.3895, 0.3576, 0.5142], ["O", 0.2713, 0.2474, 0.6803], ["O", 0.9798, 0.939, 0.5555], ["O", 0.4474, 0.2611, 0.9418], ["O", 0.7786, 0.0155, 0.9505], ["O", 0.1713, 0.0324, 0.7426], ["O", 0.1341, 0.6227, 0.9853], ["Al", 0.5529, 0.552, 0.7628], ["Al", 0.607, 0.77, 0.6707], ["Ti", 0.2379, 0.0718, 0.6901], ["O", 0.87, 0.2342, 0.7094], ["O", 0.0256, 0.6177, 0.8896], ["Al", 0.9148, 0.3341, 0.507], ["O", 0.9766, 0.0233, 0.8022], ["Al", 0.91, 0.8404, 0.6941], ["O", 0.0053, 0.2107, 0.5259], ["Al", 0.9925, 0.0351, 0.8565], ["Ti", 0.8485, 0.3942, 0.9151], ["Ti", 0.1138, 0.3954, 0.7526], ["O", 0.6256, 0.6337, 0.4592], ["Al", 0.7922, 0.598, 0.7442], ["O", 0.3039, 0.7819, 0.748], ["Al", 0.2149, 0.9009, 0.77], ["O", 0.2687, 0.7704, 0.5021], ["O", 0.0697, 0.1539, 0.6751], ["O", 0.6824, 0.1705, 0.5735], ["Al", 0.0223, 0.0853, 0.7533], ["O", 0.1666, 0.8198, 0.5853], ["O", 0.976, 0.8768, 0.8644], ["O", 0.4144, 0.7988, 0.5613], ["O", 0.9328, 0.9963, 0.7152]]}, "structure_after_r2scan": {"lattice_angstrom": [[11.229, 0.0, 0.0], [0.0, 11.229, 0.0], [0.0, 0.0, 31.895]], "sites_fractional": [["Ge", 0.0213, 0.0204, 0.4301], ["Ge", 0.2255, 0.2421, 0.4404], ["Ge", 0.0138, 0.5143, 0.4443], ["Ge", 0.2257, 0.7353, 0.4453], ["Ge", 0.5093, 0.0039, 0.4309], ["Ge", 0.7651, 0.2665, 0.439], ["Ge", 0.5212, 0.5256, 0.4413], ["Ge", 0.7274, 0.7384, 0.438], ["Ge", 0.3707, 0.1336, 0.3959], ["Ge", 0.3704, 0.6255, 0.3995], ["Ge", 0.8652, 0.1231, 0.3938], ["Ge", 0.8744, 0.6225, 0.399], ["Si", 0.1229, 0.3825, 0.397], ["Si", 0.1374, 0.8768, 0.3949], ["Si", 0.6279, 0.3839, 0.3975], ["Si", 0.6267, 0.8724, 0.3911], ["Si", 0.2544, 0.0015, 0.3517], ["Si", 0.2496, 0.4997, 0.3535], ["Si", 0.7485, 0.9966, 0.3504], ["Si", 0.7519, 0.5009, 0.353], ["Ge", 0.9995, 0.2543, 0.3529], ["Ge", 0.0018, 0.7516, 0.354], ["Ge", 0.5036, 0.2569, 0.3532], ["Ge", 0.4948, 0.7477, 0.352], ["Ge", 0.1264, 0.1236, 0.3081], ["Ge", 0.3736, 0.3764, 0.3081], ["Ge", 0.1264, 0.6236, 0.3081], ["Ge", 0.3736, 0.8764, 0.3081], ["Ge", 0.6264, 0.1236, 0.3081], ["Ge", 0.8736, 0.3764, 0.3081], ["Ge", 0.6264, 0.6236, 0.3081], ["Ge", 0.8736, 0.8764, 0.3081], ["Ge", 0.0014, 0.9986, 0.2631], ["Ge", 0.2486, 0.2514, 0.2631], ["Ge", 0.0014, 0.4986, 0.2631], ["Ge", 0.2486, 0.7514, 0.2631], ["Ge", 0.5014, 0.9986, 0.2631], ["Ge", 0.7486, 0.2514, 0.2631], ["Ge", 0.5014, 0.4986, 0.2631], ["Ge", 0.7486, 0.7514, 0.2631], ["Ge", 0.3736, 0.1236, 0.2191], ["Ge", 0.3736, 0.6236, 0.2191], ["Ge", 0.8736, 0.1236, 0.2191], ["Ge", 0.8736, 0.6236, 0.2191], ["Si", 0.1264, 0.3764, 0.2191], ["Si", 0.1264, 0.8764, 0.2191], ["Si", 0.6264, 0.3764, 0.2191], ["Si", 0.6264, 0.8764, 0.2191], ["Si", 0.2486, 0.9986, 0.176], ["Si", 0.2486, 0.4986, 0.176], ["Si", 0.7486, 0.9986, 0.176], ["Si", 0.7486, 0.4986, 0.176], ["Ge", 0.0014, 0.2514, 0.176], ["Ge", 0.0014, 0.7514, 0.176], ["Ge", 0.5014, 0.2514, 0.176], ["Ge", 0.5014, 0.7514, 0.176], ["Ge", 0.1264, 0.1236, 0.132], ["Ge", 0.3736, 0.3764, 0.132], ["Ge", 0.1264, 0.6236, 0.132], ["Ge", 0.3736, 0.8764, 0.132], ["Ge", 0.6264, 0.1236, 0.132], ["Ge", 0.8736, 0.3764, 0.132], ["Ge", 0.6264, 0.6236, 0.132], ["Ge", 0.8736, 0.8764, 0.132], ["Ge", 0.0014, 0.9963, 0.0845], ["Ge", 0.2498, 0.2498, 0.087], ["Ge", 0.9992, 0.4968, 0.0871], ["Ge", 0.2509, 0.752, 0.0869], ["Ge", 0.4986, 0.9982, 0.0853], ["Ge", 0.7478, 0.253, 0.0855], ["Ge", 0.5041, 0.4909, 0.0873], ["Ge", 0.7518, 0.7524, 0.0868], ["Ge", 0.364, 0.1201, 0.0403], ["Ge", 0.3699, 0.6116, 0.0468], ["Ge", 0.8652, 0.1203, 0.041], ["Ge", 0.8724, 0.621, 0.0425], ["Si", 0.1273, 0.3756, 0.044], ["Si", 0.1342, 0.875, 0.0392], ["Si", 0.6243, 0.3742, 0.0384], ["Si", 0.6289, 0.8748, 0.0421], ["Si", 0.2231, 0.0227, 0.9942], ["Si", 0.2356, 0.5084, 0.0016], ["Si", 0.7198, 0.0192, 0.9981], ["Si", 0.7257, 0.5261, 0.9996], ["Ge", 0.0168, 0.2335, 0.0018], ["Ge", 0.0313, 0.7181, 0.0012], ["Ge", 0.5061, 0.2267, 0.9958], ["Ge", 0.5153, 0.7213, 0.0074], ["O", 0.9804, 0.9681, 0.4802], ["Ti", 0.8874, 0.3622, 0.8227], ["O", 0.0656, 0.4072, 0.6889], ["Ti", 0.4254, 0.9314, 0.8332], ["O", 0.6568, 0.1793, 0.7435], ["O", 0.897, 0.2155, 0.6186], ["O", 0.0673, 0.226, 0.7537], ["O", 0.4841, 0.496, 0.8044], ["O", 0.2793, 0.9293, 0.8141], ["O", 0.5039, 0.9899, 0.5392], ["O", 0.4248, 0.7616, 0.964], ["Al", 0.7736, 0.1067, 0.9161], ["Ti", 0.9001, 0.8298, 0.8029], ["O", 0.0173, 0.7389, 0.6882], ["O", 0.4079, 0.7414, 0.6654], ["O", 0.1244, 0.0732, 0.8772], ["O", 0.6377, 0.4298, 0.7268], ["O", 0.4461, 0.407, 0.6777], ["O", 0.8021, 0.447, 0.7815], ["O", 0.6129, 0.0768, 0.4641], ["Al", 0.0067, 0.7045, 0.7454], ["Ti", 0.0648, 0.9406, 0.6044], ["Ti", 0.0662, 0.0579, 0.5193], ["Ti", 0.0039, 0.5724, 0.6752], ["O", 0.6571, 0.6508, 0.7633], ["O", 0.3518, 0.9851, 0.7039], ["O", 0.5479, 0.8241, 0.7202], ["O", 0.9187, 0.3906, 0.5618], ["Ti", 0.2684, 0.5947, 0.7593], ["Al", 0.266, 0.0837, 0.9027], ["O", 0.2766, 0.9949, 0.948], ["O", 0.8967, 0.352, 0.4497], ["Al", 0.2413, 0.7257, 0.5542], ["O", 0.1259, 0.3387, 0.6054], ["O", 0.2272, 0.0108, 0.5195], ["O", 0.5778, 0.5949, 0.6611], ["Ti", 0.5155, 0.2006, 0.8786], ["Ti", 0.7623, 0.2998, 0.7457], ["Ti", 0.9882, 0.5476, 0.5599], ["Ti", 0.5304, 0.1526, 0.7755], ["O", 0.9048, 0.6798, 0.5483], ["O", 0.7507, 0.8081, 0.6687], ["O", 0.0279, 0.3369, 0.8672], ["O", 0.2487, 0.5608, 0.8142], ["O", 0.8001, 0.3875, 0.87], ["O", 0.2705, 0.5343, 0.6401], ["O", 0.9863, 0.7596, 0.9492], ["Ti", 0.1155, 0.4783, 0.8514], ["Ti", 0.8476, 0.8291, 0.5345], ["Al", 0.5401, 0.8734, 0.5743], ["Ti", 0.6074, 0.1483, 0.5165], ["O", 0.5321, 0.9891, 0.7907], ["Ti", 0.3681, 0.7527, 0.9122], ["O", 0.3078, 0.4413, 0.9654], ["O", 0.6246, 0.6211, 0.9852], ["O", 0.4241, 0.6215, 0.8846], ["O", 0.9113, 0.118, 0.8883], ["Al", 0.7441, 0.9163, 0.6265], ["O", 0.4127, 0.2185, 0.7467], ["O", 0.2046, 0.7677, 0.902], ["Al", 0.6014, 0.4369, 0.6726], ["Ti", 0.4017, 0.5785, 0.6678], ["O", 0.9116, 0.6594, 0.7947], ["O", 0.848, 0.2345, 0.7935], ["O", 0.7489, 0.2543, 0.496], ["O", 0.995, 0.2873, 0.9473], ["O", 0.5765, 0.8725, 0.6277], ["O", 0.35, 0.4099, 0.5645], ["O", 0.2643, 0.3045, 0.4878], ["O", 0.3917, 0.0906, 0.8684], ["O", 0.1716, 0.9602, 0.6494], ["O", 0.7458, 0.0692, 0.6485], ["Al", 0.0647, 0.2146, 0.9016], ["O", 0.0379, 0.4349, 0.7979], ["Al", 0.8989, 0.1262, 0.6711], ["O", 0.9893, 0.4838, 0.4998], ["O", 0.1109, 0.1125, 0.986], ["O", 0.7603, 0.2475, 0.9415], ["O", 0.2609, 0.4107, 0.7434], ["O", 0.1176, 0.5868, 0.7372], ["Al", 0.392, 0.8376, 0.7087], ["O", 0.1045, 0.6431, 0.4562], ["O", 0.1627, 0.5804, 0.5625], ["O", 0.6656, 0.3403, 0.6382], ["Al", 0.0073, 0.2496, 0.5793], ["O", 0.4164, 0.5816, 0.7297], ["O", 0.7826, 0.8124, 0.4837], ["O", 0.6393, 0.1094, 0.8886], ["O", 0.4116, 0.9148, 0.4624], ["O", 0.6053, 0.1037, 0.9901], ["O", 0.8787, 0.5663, 0.7116], ["O", 0.456, 0.4769, 0.4869], ["O", 0.8025, 0.4834, 0.9589], ["Al", 0.3564, 0.3168, 0.7107], ["O", 0.742, 0.8518, 0.8092], ["O", 0.4404, 0.8703, 0.8853], ["Ti", 0.7323, 0.2083, 0.6167], ["Al", 0.3311, 0.347, 0.9227], ["Ti", 0.6053, 0.8205, 0.7777], ["Al", 0.2328, 0.4582, 0.5921], ["Ti", 0.3937, 0.4997, 0.8507], ["O", 0.2231, 0.232, 0.916], ["O", 0.7183, 0.8684, 0.5705], ["O", 0.8718, 0.8007, 0.7422], ["O", 0.4909, 0.2447, 0.5164], ["O", 0.9172, 0.9201, 0.6353], ["O", 0.9757, 0.5597, 0.621], ["O", 0.2445, 0.4451, 0.8818], ["O", 0.1159, 0.1308, 0.4563], ["Ti", 0.0484, 0.7449, 0.8982], ["Al", 0.1224, 0.2874, 0.6582], ["O", 0.4433, 0.3654, 0.8806], ["O", 0.4874, 0.781, 0.8098], ["O", 0.0832, 0.0959, 0.5811], ["O", 0.55, 0.2327, 0.8233], ["O", 0.0757, 0.8006, 0.7814], ["Ti", 0.359, 0.9205, 0.5154], ["Al", 0.3866, 0.364, 0.515], ["O", 0.2603, 0.2334, 0.6784], ["O", 0.9612, 0.9363, 0.5518], ["O", 0.454, 0.2436, 0.9425], ["O", 0.7812, 0.9927, 0.9535], ["O", 0.1442, 0.0055, 0.7403], ["O", 0.1395, 0.607, 0.9847], ["Al", 0.5518, 0.5338, 0.7578], ["Al", 0.5945, 0.7625, 0.6689], ["Ti", 0.2156, 0.0596, 0.6887], ["O", 0.8487, 0.2554, 0.7031], ["O", 0.0327, 0.5927, 0.8771], ["Al", 0.9058, 0.3391, 0.5062], ["O", 0.9633, 0.0063, 0.8019], ["Al", 0.8951, 0.8576, 0.69], ["O", 0.9942, 0.2138, 0.5239], ["Al", 0.9912, 0.0147, 0.8568], ["Ti", 0.8487, 0.3637, 0.9243], ["Ti", 0.0982, 0.3785, 0.7471], ["O", 0.6226, 0.6375, 0.4599], ["Al", 0.8044, 0.595, 0.7607], ["O", 0.2891, 0.7715, 0.7453], ["Al", 0.1995, 0.8843, 0.7703], ["O", 0.2597, 0.7709, 0.5004], ["O", 0.0565, 0.152, 0.6709], ["O", 0.6832, 0.1492, 0.5688], ["Al", 0.0044, 0.0754, 0.7532], ["O", 0.148, 0.8195, 0.5824], ["O", 0.9692, 0.8566, 0.8623], ["O", 0.3977, 0.7976, 0.5609], ["O", 0.9126, 0.0145, 0.7121]]}, "definitions": "The barrier for holes is the channel's valence edge less the insulator's, and that for electrons is the insulator's conduction edge less the channel's. By our own rule, the glass's valence edge passes over one filled level for every 20 anions, which in oxides usually puts it 0.2 to 0.7 eV under the highest, and with nitrogen can put it further. Its conduction edge passes over up to as many empty levels that are spread over fewer than ten atoms.", "run_times": ["r²SCAN and HSE06 on the channel's crystal in our DFT code (8 atoms): 227 s on 16 vCPUs (AMD EPYC).", "melt, quench and vibrations of the glass with PET-MAD, 6 runs (110 atoms): 818 to 1,363 s each on 4 vCPUs (Intel Xeon).", "r²SCAN relaxation of the glass in our DFT code, 6 runs (110 atoms): 114 to 442 s each on 16 vCPUs (AMD EPYC, Intel Xeon).", "levels of the glass in our DFT code, once with HSE06 and twice with dielectric-dependent PBE0, 6 runs (110 atoms): 258 to 387 s each on 16 vCPUs (AMD EPYC, Intel Xeon).", "melt and quench of the insulator on the channel with PET-MAD, 10 runs (236 atoms): 584 to 3,032 s each on 16 vCPUs (AMD EPYC, Intel Xeon).", "r²SCAN relaxation of the stack in our DFT code, 10 runs (236 atoms): 158 to 423 s each on 16 vCPUs (AMD EPYC, Intel Xeon)."]}